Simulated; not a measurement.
{"subject": "A step of wet etching: the Si–H bond of Si(SiH₃)₂(OH)–H, attacked in water by OH⁻ with N(CH₃)₄⁺, with 3 further water molecules", "context": "The cluster is a free molecule that stands for one site of silicon, with no lattice to hold it. The etchant is met in concentrated TMAH. Clusters and etchants are crossed systematically, so this needn't be a workable etch, and one step's rate isn't a film's etch rate.", "cluster_smiles": "O[Si:1]([SiH3])([SiH3])[H:2]", "etchant_smiles": "[OH-:3].C[N+](C)(C)C", "numbered_atoms": "1 is the centre, 2 leaves it, and 3 or an atom like it attacks. Protons on N, O, S and halogens are free to move, so the names are of the starting forms.", "total_charge": 0, "method": {"search": "A learned potential (OrbMol-v2), with a correction for the solvent that we fitted to DFT, searched at random for the complexes, intermediates and saddles, with protons passing directly or by way of the other molecules. It kept only paths on which the named etchant breaks the named bond, though a water may bind the centre too, and which leave the cluster's other bonds whole. So an attack by another of the molecules, on another bond or on a capping group may be faster. Most of that search ran on a quicker network that we taught to copy the potential, which then refined the lowest. All structures are closed shells, so no path by way of radicals, or of the solid's own electrons and holes, was searched.", "structures_and_vibrations": "B3LYP-D4 in PySCF, in a C-PCM continuum of water with SMD's radii (but at least 2 Å for metals), then converged the lowest candidates, followed each saddle downhill to both its ends by relaxations in short steps, and gave the vibrations, by differences of its forces. Its basis is def2-SVP on H to F, and def2-TZVP on heavier atoms without the main groups' f functions, with diffuse functions on N, chalcogens and halogens. Every structure, vibration and energy here is from DFT or beyond. ", "energies": "Final energies are single points by PySCF, in the def2-TZVPD basis with density fitting, in SMD's continuum of water at 25 °C, with SMD18's radii for Br and I and at least 2 Å for each metal. Elements past Kr have def2's scalar-relativistic core potentials, and there is no other relativity, no spin–orbit coupling and no counterpoise correction. The second continuum is C-PCM, with 1.2 times the van der Waals radii (1.32 Å for H, and at least 2.4 Å for metals) and no surface tensions. The values in a vacuum are on the same structures. There most ions with two or more negative charges don't bind their last electrons, which only the basis holds in. CCSD(T) is a composite estimate of its basis limit in a vacuum, with ωB97M-V's solvation energy added: Hartree–Fock in quadruple zeta, MP2's correlation extrapolated from triple and quadruple zeta (both by PySCF), and Psi4's DLPNO-CCSD(T) less its local MP2 in triple zeta, with its normal cut-offs, but for a tight one on pairs and looser ones on triples. The bases are jun-cc-pV(n+d)Z for H, B to F and Al to Cl, cc-pwCVnZ for the d block, and aug-cc-pwCVnZ less its highest diffuse shell for the heavier p block, with core potentials from Cu on. The d block's outer cores and the heavier p block's d shells are correlated, and other cores are frozen. On 14 small reactions of ours, the local approximation was 0.014 eV (0.6% of their mean size) from canonical CCSD(T) on average, and at most 0.04 eV (3%), and bound every complex a little too weakly.", "charges_and_bond_orders": "Charges, Wiberg's bond orders (both in intrinsic atomic orbitals) and frontier levels are ωB97M-V's in SMD. Atoms are numbered by their lines in that point's own structure, and angles are in degrees.", "free_energies": "A free energy adds to each method's energy the zero-point and thermal terms of a rigid rotor and harmonic oscillator, with Grimme's free-rotor entropy for soft modes, at 1 mol/L. Each state is the lowest arrangement that was found for it, with no symmetry number or entropy of conformers, so values are for one bond. Changes of conformer and of hydrogen bonds, the moves of protons away from an intermediate's centre or within the reactants' and products' complexes, and a metal's uptake of water are all taken to be fast.", "barriers_and_rates": "The barrier is the largest rise in free energy along the path, from the separate reactants, their complex, or any intermediate that is reached before that rise's top. B3LYP-D4, with estimated thermal terms, judges which minima off the path are so reached. But where such a minimum seemed deep enough to raise the barrier, and its way in lay within about 30 kJ/mol of that top, ωB97M-V at 25 °C settles it for all methods. Every method's barrier is along the path that is lowest by ωB97M-V, which needn't be its own lowest. Rates are Eyring's, with no tunnelling or recrossing. The continuum is that of pure water at 25 °C at every temperature, which is a rough stand-in for a hot or concentrated bath, and its own entropy is counted in the energy. Bringing molecules together costs a gas's entropy here, so a barrier from the separate reactants probably grows too fast with temperature, by roughly 15 kJ/mol in 100 K, and these rates give no reliable activation energy."}, "known_errors": "These calculations missed their check against measurements, in every method. On 31 measured rates of molecules in water, ωB97M-V's barriers are 13 kJ/mol (17%) off on average, which is over a hundredfold in rate. It orders 49 of 53 clearly different pairs of molecules' rates rightly, but its differences are about as far off as the measured ones are large. Against 19 etch rates of Si, Ge and their compounds, each taken as one site's barrier, it's 27 kJ/mol (30%) off, and orders only 16 of 21 clear pairs rightly, so it doesn't predict selectivities. Its 22 activation energies are 30 kJ/mol (51%) too low on average. No molecule tested an oxidation, fluoride's attack on Si, or any bond of Si or Ge but Si–O, and nothing tested HfO₂, ZrO₂, a low-k film or any III–V compound but AlN. For Si–Si and Si–H bonds, ωB97M-V's barriers are 4 kJ/mol (5%) off on average against five etch rates of silicon, in baths with no oxidant. Water's own path also runs in such a bath, so a barrier above water's doesn't mean that this etchant slows the step. In our own tests, three new searches in place of the one, with an earlier and less thorough way of following them up, moved 102 barriers by 4 kJ/mol (6%) on average, 13 of them by over 10, and by at most 26. Converging and vibrating the structures again in a triple-zeta basis on every atom moved 21 smaller cases' barriers by 1.2 kJ/mol (1.4%) on average, and by at most 4. The forces leave out the grid's response. Adding it, on a finer grid, moved 34 structures' free energies by 0.3 kJ/mol on average (0.4% of a typical barrier), and by at most 3.", "separate_reactants": {"about": "The zero of every level is the cluster alone at 1 mol/L, and the etchant together with its waters at 1 mol/L, each in the continuum. That leaves out the coming together of C₄H₁₂N⁺ and OH⁻ from a dilute bath, whose free energy is +6 kJ/mol by ωB97M-V at 1 mol/L, from three waters round each.", "cluster": {"centre": "Si2", "centre's_charge": 0.7, "centre's_neighbours": [{"atoms": "Si2–H6", "group": "H, which leaves", "length_ang": 1.486, "bond_order": 0.93, "charge": -0.14}, {"atoms": "Si2–O1", "group": "OH", "length_ang": 1.676, "bond_order": 0.74, "charge": -0.91, "hydrogen_bonds_accepted": 0, "angle_from_the_leaving_atom": 104}, {"atoms": "Si2–Si3", "group": "SiH₃", "length_ang": 2.355, "bond_order": 0.96, "charge": 0.35, "angle_from_the_leaving_atom": 110}, {"atoms": "Si2–Si4", "group": "SiH₃", "length_ang": 2.355, "bond_order": 0.96, "charge": 0.35, "angle_from_the_leaving_atom": 109}], "highest_filled_eV": -9.28, "lowest_empty_eV": 0.769}, "etchant_with_its_waters": {"molecules": "C₄H₁₂N⁺ + OH⁻ + 3 H₂O", "highest_filled_eV": -9.823}}, "mechanism": "associative: the centre takes a new group, and the bond breaks afterwards", "lowest_path_found": [{"point": "the reactants' complex", "molecules": "C₄H₁₂N⁺ + Si₃H₇O⁻ + 4 H₂O", "free_energy_at_25_C_kJ_per_mol": {"ωB97M-V": -21.2, "PBE0-D3(BJ)": -21.4, "r²SCAN-D4": -24.2, "LC-ωPBE-D3(BJ)": -16.6, "ωB97M-V in C-PCM": -24.6}, "energy_without_thermal_terms_by_ωB97M-V_kJ_per_mol": -89.3, "centre": "Si2", "centre's_charge": 0.72, "centre's_neighbours": [{"atoms": "Si2–H5", "group": "H, which leaves", "length_ang": 1.503, "bond_order": 0.88, "charge": -0.18}, {"atoms": "Si2–O1", "group": "O", "length_ang": 1.615, "bond_order": 0.9, "charge": -1.03, "hydrogen_bonds_accepted": 3, "angle_from_the_leaving_atom": 113}, {"atoms": "Si2–Si3", "group": "SiH₃", "length_ang": 2.363, "bond_order": 0.94, "charge": 0.31, "angle_from_the_leaving_atom": 105}, {"atoms": "Si2–Si4", "group": "SiH₃", "length_ang": 2.363, "bond_order": 0.94, "charge": 0.31, "angle_from_the_leaving_atom": 105}]}, {"point": "saddle 1", "what": "Between the two ends of its descents, Si2–O6 forms and H22 moves from O6 to O13.", "unstable_mode_per_cm": "587i", "that_mode_mostly_changes": ["O13–H22", "O6–H22"], "free_energy_at_25_C_kJ_per_mol": {"ωB97M-V": 27.1, "PBE0-D3(BJ)": 30.4, "r²SCAN-D4": 26.6, "LC-ωPBE-D3(BJ)": 29.8, "ωB97M-V in C-PCM": 25.8}, "energy_without_thermal_terms_by_ωB97M-V_kJ_per_mol": -30.6, "centre": "Si2", "centre's_charge": 0.68, "centre's_neighbours": [{"atoms": "Si2–H5", "group": "H, which leaves", "length_ang": 1.478, "bond_order": 0.92, "charge": -0.15}, {"atoms": "Si2–O1", "group": "OH", "length_ang": 1.705, "bond_order": 0.67, "charge": -0.93, "hydrogen_bonds_accepted": 0, "angle_from_the_leaving_atom": 100}, {"atoms": "Si2–Si3", "group": "SiH₃", "length_ang": 2.348, "bond_order": 0.96, "charge": 0.36, "angle_from_the_leaving_atom": 113}, {"atoms": "Si2–Si4", "group": "SiH₃", "length_ang": 2.345, "bond_order": 0.96, "charge": 0.35, "angle_from_the_leaving_atom": 114}, {"atoms": "Si2–O6", "group": "OH₂", "length_ang": 2.601, "bond_order": 0.12, "charge": -0.82, "hydrogen_bonds_accepted": 1, "angle_from_the_leaving_atom": 73}], "other_changing_bonds": [{"atoms": "O6–H22", "length_ang": 1.156, "bond_order": 0.49}, {"atoms": "O13–H22", "length_ang": 1.279, "bond_order": 0.38}]}, {"point": "intermediate 1", "what": "an adduct", "molecules": "Si₃H₉O₂⁻ + C₄H₁₂N⁺ + 3 H₂O", "free_energy_at_25_C_kJ_per_mol": {"ωB97M-V": 2.1, "PBE0-D3(BJ)": 9.2, "r²SCAN-D4": 10.4, "LC-ωPBE-D3(BJ)": 8.0, "ωB97M-V in C-PCM": -9.0}, "energy_without_thermal_terms_by_ωB97M-V_kJ_per_mol": -61.9, "centre": "Si2", "centre's_charge": 0.74, "centre's_neighbours": [{"atoms": "Si2–H5", "group": "H, which leaves", "length_ang": 1.484, "bond_order": 0.88, "charge": -0.18}, {"atoms": "Si2–O1", "group": "OH", "length_ang": 1.861, "bond_order": 0.47, "charge": -0.92, "hydrogen_bonds_accepted": 1, "angle_from_the_leaving_atom": 85}, {"atoms": "Si2–Si3", "group": "SiH₃", "length_ang": 2.357, "bond_order": 0.94, "charge": 0.32, "angle_from_the_leaving_atom": 120}, {"atoms": "Si2–Si4", "group": "SiH₃", "length_ang": 2.363, "bond_order": 0.93, "charge": 0.3, "angle_from_the_leaving_atom": 122}, {"atoms": "Si2–O6", "group": "OH", "length_ang": 1.859, "bond_order": 0.47, "charge": -0.91, "hydrogen_bonds_accepted": 1, "angle_from_the_leaving_atom": 85}], "imaginary_modes_counted_as_real_per_cm": ["3i"]}, {"point": "held point 1", "what": "No lower saddle was found for this part, in which Si2–H5 breaks. In its place this is the structure relaxed with Si2–H5 held apart, from which DFT falls to the bonded side when it's let go.", "force_left_on_that_bond_eV_per_ang": 0.05, "free_energy_at_25_C_kJ_per_mol": {"ωB97M-V": 38.4, "PBE0-D3(BJ)": 41.1, "r²SCAN-D4": 36.9, "LC-ωPBE-D3(BJ)": 45.1, "ωB97M-V in C-PCM": 24.2}, "energy_without_thermal_terms_by_ωB97M-V_kJ_per_mol": -21.9, "centre": "Si2", "centre's_charge": 1.06, "centre's_neighbours": [{"atoms": "Si2–H5", "group": "H, which leaves", "length_ang": 3.018, "bond_order": 0.05, "charge": -0.6}, {"atoms": "Si2–O1", "group": "OH", "length_ang": 1.66, "bond_order": 0.76, "charge": -0.92, "hydrogen_bonds_accepted": 0, "angle_from_the_leaving_atom": 171}, {"atoms": "Si2–Si3", "group": "SiH₃", "length_ang": 2.362, "bond_order": 0.91, "charge": 0.27, "angle_from_the_leaving_atom": 68}, {"atoms": "Si2–Si4", "group": "SiH₃", "length_ang": 2.354, "bond_order": 0.94, "charge": 0.32, "angle_from_the_leaving_atom": 69}, {"atoms": "Si2–O13", "group": "OH", "length_ang": 1.671, "bond_order": 0.71, "charge": -0.91, "hydrogen_bonds_accepted": 1, "angle_from_the_leaving_atom": 83}]}, {"point": "intermediate 2", "what": "an intermediate with the bond broken and a new group on the centre", "molecules": "Si₃H₈O₂ + C₄H₁₂N⁺ + H⁻ + 3 H₂O", "free_energy_at_25_C_kJ_per_mol": {"ωB97M-V": 16.3, "PBE0-D3(BJ)": 13.1, "r²SCAN-D4": 7.7, "LC-ωPBE-D3(BJ)": 22.0, "ωB97M-V in C-PCM": 3.6}, "energy_without_thermal_terms_by_ωB97M-V_kJ_per_mol": -35.7, "centre": "Si2", "centre's_charge": 1.06, "centre's_neighbours": [{"atoms": "Si2–H5", "group": "H, which leaves", "length_ang": 3.41, "bond_order": 0, "charge": -0.5}, {"atoms": "Si2–O1", "group": "OH", "length_ang": 1.664, "bond_order": 0.76, "charge": -0.93, "hydrogen_bonds_accepted": 0, "angle_from_the_leaving_atom": 90}, {"atoms": "Si2–Si3", "group": "SiH₃", "length_ang": 2.364, "bond_order": 0.9, "charge": 0.28, "angle_from_the_leaving_atom": 90}, {"atoms": "Si2–Si4", "group": "SiH₃", "length_ang": 2.352, "bond_order": 0.95, "charge": 0.34, "angle_from_the_leaving_atom": 144}, {"atoms": "Si2–O6", "group": "OH", "length_ang": 1.645, "bond_order": 0.78, "charge": -0.92, "hydrogen_bonds_accepted": 1, "angle_from_the_leaving_atom": 37}]}, {"point": "saddle 2", "what": "Between the two ends of its descents, H22 moves from O6 to H5.", "unstable_mode_per_cm": "629i", "that_mode_mostly_changes": ["H5–H22", "O6–H22"], "free_energy_at_25_C_kJ_per_mol": {"ωB97M-V": 12.2, "PBE0-D3(BJ)": 8.9, "r²SCAN-D4": 2.3, "LC-ωPBE-D3(BJ)": 16.2, "ωB97M-V in C-PCM": 4.7}, "energy_without_thermal_terms_by_ωB97M-V_kJ_per_mol": -32.0, "note": "By ωB97M-V, with the thermal terms, it lies under a neighbouring minimum, and so is no barrier from that side.", "centre": "Si2", "centre's_charge": 1.07, "centre's_neighbours": [{"atoms": "Si2–H5", "group": "H, which leaves", "length_ang": 3.38, "bond_order": 0, "charge": -0.46}, {"atoms": "Si2–O1", "group": "OH", "length_ang": 1.665, "bond_order": 0.75, "charge": -0.93, "hydrogen_bonds_accepted": 0, "angle_from_the_leaving_atom": 89}, {"atoms": "Si2–Si3", "group": "SiH₃", "length_ang": 2.365, "bond_order": 0.9, "charge": 0.27, "angle_from_the_leaving_atom": 92}, {"atoms": "Si2–Si4", "group": "SiH₃", "length_ang": 2.355, "bond_order": 0.95, "charge": 0.33, "angle_from_the_leaving_atom": 145}, {"atoms": "Si2–O6", "group": "OH", "length_ang": 1.641, "bond_order": 0.8, "charge": -0.94, "hydrogen_bonds_accepted": 1, "angle_from_the_leaving_atom": 36}], "other_changing_bonds": [{"atoms": "H5–H22", "length_ang": 1.158, "bond_order": 0.35}, {"atoms": "O6–H22", "length_ang": 1.117, "bond_order": 0.51}]}, {"point": "the products' complex", "molecules": "Si₃H₇O₂⁻ + C₄H₁₂N⁺ + H₂ + 3 H₂O", "free_energy_at_25_C_kJ_per_mol": {"ωB97M-V": -96.9, "PBE0-D3(BJ)": -87.4, "r²SCAN-D4": -100.2, "LC-ωPBE-D3(BJ)": -89.5, "ωB97M-V in C-PCM": -104.9}, "energy_without_thermal_terms_by_ωB97M-V_kJ_per_mol": -132.9, "centre": "Si2", "centre's_charge": 1.08, "centre's_neighbours": [{"atoms": "Si2–H5", "group": "H₂, which leaves", "length_ang": 5.249, "bond_order": 0, "charge": -0.0}, {"atoms": "Si2–O1", "group": "OH", "length_ang": 1.676, "bond_order": 0.71, "charge": -0.94, "hydrogen_bonds_accepted": 0}, {"atoms": "Si2–Si3", "group": "SiH₃", "length_ang": 2.371, "bond_order": 0.88, "charge": 0.26}, {"atoms": "Si2–Si4", "group": "SiH₃", "length_ang": 2.366, "bond_order": 0.91, "charge": 0.29}, {"atoms": "Si2–O12", "group": "O", "length_ang": 1.604, "bond_order": 0.94, "charge": -1.07, "hydrogen_bonds_accepted": 2}], "imaginary_modes_counted_as_real_per_cm": ["14i"]}], "barrier": {"at_25_C_kJ_per_mol": {"ωB97M-V": 59.6, "PBE0-D3(BJ)": 62.5, "r²SCAN-D4": 61.1, "LC-ωPBE-D3(BJ)": 61.7, "ωB97M-V in C-PCM": 50.4}, "range_over_the_methods_kJ_per_mol": 12.1, "that_range_as_percent_of_ωB97M-V's_barrier": 20, "by_ωB97M-V_it_runs": "from the reactants' complex to held point 1", "its_parts_by_ωB97M-V_kJ_per_mol": {"energy_in_a_vacuum": 102.0, "the_continuum": -34.6, "zero_point_energy": -12.7, "thermal_enthalpy": -3.7, "minus_T_times_entropy": 8.6}, "the_same_rise_by_the_structures'_B3LYP-D4_kJ_per_mol": 71.6}, "rates": [{"celsius": 25, "barrier_by_ωB97M-V_kJ_per_mol": 59.6, "log10_of_the_rate_per_second_with_1_mol_per_L_of_etchant_with_its_parts_together": {"ωB97M-V": 2.4, "PBE0-D3(BJ)": 1.8, "r²SCAN-D4": 2.1, "LC-ωPBE-D3(BJ)": 2.0, "ωB97M-V in C-PCM": 4.0}}, {"celsius": 80, "barrier_by_ωB97M-V_kJ_per_mol": 60.6, "log10_of_the_rate_per_second_with_1_mol_per_L_of_etchant_with_its_parts_together": {"ωB97M-V": 3.9, "PBE0-D3(BJ)": 3.5, "r²SCAN-D4": 3.7, "LC-ωPBE-D3(BJ)": 3.6, "ωB97M-V in C-PCM": 5.3}}], "another_path": {"mechanism": "associative: the centre takes a new group, and the bond breaks afterwards", "points": ["the reactants' complex", "saddle 1", "intermediate 1", {"point": "saddle 3", "what": "Between the two ends of its descents, Si2–H5 breaks, H22 moves from O6 to O13 and H38 moves from O13 to H5.", "unstable_mode_per_cm": "1269i", "that_mode_mostly_changes": ["H5–H38", "O13–H38"], "free_energy_at_25_C_kJ_per_mol": {"ωB97M-V": 43.7, "PBE0-D3(BJ)": 39.4, "r²SCAN-D4": 32.2, "LC-ωPBE-D3(BJ)": 47.9, "ωB97M-V in C-PCM": 31.3}, "energy_without_thermal_terms_by_ωB97M-V_kJ_per_mol": -10.2, "centre": "Si2", "centre's_charge": 1.03, "centre's_neighbours": [{"atoms": "Si2–H5", "group": "H₂, which leaves", "length_ang": 2.312, "bond_order": 0.14, "charge": -0.35}, {"atoms": "Si2–O1", "group": "OH", "length_ang": 1.7, "bond_order": 0.64, "charge": -0.89, "hydrogen_bonds_accepted": 1, "angle_from_the_leaving_atom": 178}, {"atoms": "Si2–Si3", "group": "SiH₃", "length_ang": 2.349, "bond_order": 0.92, "charge": 0.3, "angle_from_the_leaving_atom": 70}, {"atoms": "Si2–Si4", "group": "SiH₃", "length_ang": 2.347, "bond_order": 0.92, "charge": 0.32, "angle_from_the_leaving_atom": 71}, {"atoms": "Si2–O6", "group": "OH", "length_ang": 1.664, "bond_order": 0.74, "charge": -0.89, "hydrogen_bonds_accepted": 1, "angle_from_the_leaving_atom": 85}], "other_changing_bonds": [{"atoms": "H5–H38", "length_ang": 1.036, "bond_order": 0.46}, {"atoms": "O13–H38", "length_ang": 1.221, "bond_order": 0.42}]}, "the products' complex"], "barrier_at_25_C_kJ_per_mol": {"ωB97M-V": 64.8, "PBE0-D3(BJ)": 60.8, "r²SCAN-D4": 56.4, "LC-ωPBE-D3(BJ)": 64.6, "ωB97M-V in C-PCM": 55.9}}, "net_reaction": {"about": "That bond's reaction with the neutral reagent, between separate molecules in the continuum with no explicit water, each at 1 mol/L but for water, which is pure. Against eight measured equilibria, ωB97M-V's net reactions are 28 kJ/mol (109%) too favourable for the four in which HF replaces a borate's OH, and 6 (47%) off on average for the rest.", "smiles": "O + O[SiH]([SiH3])[SiH3] >> O[Si](O)([SiH3])[SiH3] + [H][H]", "free_energy_at_25_C_kJ_per_mol": {"ωB97M-V": -73.5, "PBE0-D3(BJ)": -64.8, "r²SCAN-D4": -76.7, "LC-ωPBE-D3(BJ)": -69.2, "CCSD(T)": -71.4, "ωB97M-V in C-PCM": -81.1}, "energy_without_thermal_terms_by_ωB97M-V_kJ_per_mol": -62.2}, "starts_in_the_search": 8178, "doubts": ["Some of these results are doubtful; see the notes after them."], "series": ["Si–H, with OH or SiH₃ on the centre, in which what changes is the number of SiH₃ groups on the centre", "M(OH)–H with two M′H₃ groups, in which what changes is the elements M and M′", "Si(SiH₃)(OH)R–H, in which what changes is the group R on the centre", "Si(SiH₃)₂(OH)–H with each etchant"], "structures_ang": {"the separate cluster": ["O -0.884 -1.201 -1.616", "Si -0.354 0.138 -0.758", "Si -1.498 0.364 1.288", "Si 1.972 0.069 -0.392", "H -0.777 -2.074 -1.207", "H -0.682 1.289 -1.640", "H -1.045 1.600 1.982", "H -2.969 0.446 1.080", "H -1.213 -0.800 2.169", "H 2.719 -0.046 -1.674", "H 2.406 1.311 0.303", "H 2.326 -1.096 0.463"], "the reactants' complex": ["O 1.013 -1.285 -1.271", "Si 2.368 -0.442 -1.523", "Si 3.740 -0.340 0.398", "Si 1.954 1.777 -2.221", "H 3.231 -1.037 -2.600", "O 0.288 -2.595 0.889", "C -1.692 2.174 2.665", "N -1.380 1.361 1.446", "C -2.227 0.124 1.438", "C -1.665 2.171 0.218", "C 0.067 0.971 1.459", "O 0.481 -3.675 -2.394", "O -2.008 -3.100 -0.678", "O -1.408 -0.726 -2.109", "H -0.453 -0.877 -1.827", "H 3.050 0.332 1.535", "H 4.141 -1.696 0.873", "H 4.993 0.423 0.130", "H 1.351 2.608 -1.142", "H 3.219 2.450 -2.637", "H 1.021 1.829 -3.384", "H -0.394 -3.809 -1.990", "H -1.059 3.070 2.657", "H -2.752 2.454 2.635", "H -1.482 1.566 3.553", "H -1.999 -0.460 2.337", "H -3.282 0.425 1.435", "H -1.991 -0.454 0.539", "H -2.728 2.442 0.219", "H -1.040 3.071 0.243", "H -1.425 1.564 -0.662", "H 0.270 0.368 0.568", "H 0.676 1.882 1.453", "H 0.263 0.386 2.365", "H 0.120 -1.959 1.599", "H 0.755 -2.793 -2.021", "H -1.281 -2.993 -0.024", "H -1.941 -2.281 -1.217", "H -1.412 -0.879 -3.065", "H 0.617 -2.044 0.114"], "saddle 1": ["O 0.785 2.003 1.953", "Si 1.143 0.342 1.818", "Si 3.215 -0.041 2.853", "Si -0.609 -0.862 2.810", "H 1.191 0.220 0.346", "O 1.634 -2.157 1.289", "C -2.216 1.993 -0.216", "N -1.920 1.332 -1.529", "C -1.861 -0.154 -1.339", "C -3.002 1.668 -2.511", "C -0.601 1.820 -2.049", "O 1.393 -1.520 -2.356", "O 3.217 -2.076 -0.556", "O -0.142 -3.135 -0.561", "H 0.654 2.352 2.848", "H 3.147 -1.171 3.818", "H 3.669 1.159 3.619", "H 4.284 -0.349 1.863", "H -0.102 -1.878 3.771", "H -1.462 -1.554 1.809", "H -1.508 0.050 3.580", "H 2.430 -2.123 0.451", "H -1.410 1.755 0.486", "H -2.269 3.076 -0.377", "H -3.174 1.613 0.156", "H -1.061 -0.382 -0.627", "H -2.827 -0.494 -0.950", "H -1.650 -0.621 -2.307", "H -3.031 2.757 -2.637", "H -2.772 1.178 -3.464", "H -3.957 1.304 -2.114", "H -0.403 1.330 -3.009", "H -0.657 2.907 -2.177", "H 0.176 1.558 -1.321", "H 2.140 -1.672 -1.687", "H 1.076 -0.623 -2.177", "H 1.955 -2.752 1.981", "H 3.854 -1.368 -0.383", "H 0.255 -2.634 -1.304", "H 0.419 -2.850 0.203"], "intermediate 1": ["O 1.589 1.589 -1.912", "Si 1.900 0.523 -0.419", "Si 2.623 -1.292 -1.738", "Si 3.518 2.012 0.445", "H 0.452 0.698 -0.143", "O 1.926 -0.484 1.144", "C -2.435 -0.383 0.834", "N -2.237 -1.565 -0.068", "C -1.088 -2.388 0.433", "C -1.941 -1.088 -1.458", "C -3.483 -2.399 -0.080", "O 0.257 3.697 -0.971", "O 0.434 0.809 2.922", "O -0.451 3.208 1.722", "H 2.377 1.814 -2.429", "H 3.495 -2.260 -1.008", "H 3.377 -0.878 -2.960", "H 1.456 -2.086 -2.231", "H 4.564 1.324 1.261", "H 2.894 3.020 1.356", "H 4.243 2.799 -0.598", "H 1.011 0.288 2.290", "H -1.522 0.222 0.818", "H -3.287 0.198 0.462", "H -2.634 -0.750 1.848", "H -0.945 -3.235 -0.248", "H -0.192 -1.759 0.456", "H -1.329 -2.743 1.441", "H -1.804 -1.963 -2.104", "H -2.787 -0.484 -1.806", "H -1.026 -0.486 -1.430", "H -4.309 -1.783 -0.454", "H -3.319 -3.260 -0.738", "H -3.687 -2.734 0.944", "H 0.748 2.929 -1.385", "H -0.554 3.788 -1.492", "H 2.799 -0.798 1.426", "H -0.360 0.266 3.036", "H -0.104 2.350 2.052", "H -0.167 3.283 0.785"], "held point 1": ["O -0.846 0.319 -1.391", "Si -1.183 -1.169 -0.737", "Si 0.812 -2.172 0.032", "Si -2.777 -0.758 0.945", "H -1.731 -3.675 0.854", "O 1.240 0.182 -3.136", "C 1.893 2.088 0.222", "N 1.118 2.493 1.440", "C 0.977 1.318 2.359", "C 1.844 3.596 2.150", "C -0.244 2.971 1.031", "O 0.119 -2.174 -4.001", "O -1.799 -2.071 -2.001", "O -2.508 -4.500 -1.195", "H -0.069 0.363 -2.005", "H 0.882 -2.223 1.516", "H 2.002 -1.386 -0.419", "H 0.992 -3.549 -0.502", "H -3.995 -1.599 0.798", "H -3.228 0.667 0.892", "H -2.204 -0.976 2.299", "H 2.047 -0.005 -2.633", "H 2.883 1.740 0.539", "H 1.986 2.960 -0.436", "H 1.349 1.285 -0.285", "H 0.425 1.638 3.251", "H 0.426 0.530 1.836", "H 1.979 0.966 2.633", "H 1.941 4.446 1.464", "H 2.834 3.228 2.444", "H 1.263 3.882 3.034", "H -0.123 3.836 0.369", "H -0.798 3.253 1.934", "H -0.753 2.156 0.506", "H 0.651 -2.970 -3.854", "H 0.961 -0.692 -3.506", "H -2.114 -2.997 -1.779", "H -0.605 -2.224 -3.331", "H -3.468 -4.602 -1.104", "H -2.180 -4.177 -0.233"], "intermediate 2": ["O 1.343 -0.747 -3.642", "Si 0.235 -0.252 -2.503", "Si -1.259 -2.031 -2.071", "Si -0.863 1.649 -3.347", "H 2.295 -1.389 -0.035", "O 0.984 0.187 -1.105", "C -1.751 0.975 0.953", "N -1.270 0.286 2.195", "C -2.352 0.313 3.232", "C -0.056 0.993 2.719", "C -0.918 -1.136 1.876", "O 2.884 -2.516 -2.224", "O 1.883 2.519 -0.094", "O 3.488 0.546 1.259", "H 1.952 -1.448 -3.293", "H -1.810 -2.587 -3.338", "H -0.585 -3.142 -1.343", "H -2.411 -1.581 -1.241", "H -1.870 2.123 -2.360", "H -1.573 1.347 -4.620", "H 0.098 2.758 -3.601", "H 1.577 -0.556 -0.591", "H -0.947 0.945 0.209", "H -2.635 0.445 0.581", "H -2.003 2.012 1.207", "H -3.230 -0.208 2.832", "H -2.596 1.359 3.452", "H -1.984 -0.192 4.133", "H 0.726 0.957 1.953", "H 0.277 0.482 3.630", "H -0.328 2.032 2.940", "H -1.811 -1.635 1.479", "H -0.584 -1.626 2.798", "H -0.114 -1.139 1.131", "H 2.512 -3.411 -2.187", "H 2.694 -2.125 -1.320", "H 1.513 1.722 -0.553", "H 2.393 2.985 -0.773", "H 3.076 -0.227 0.797", "H 3.019 1.313 0.867"], "saddle 2": ["O 1.635 -0.459 -3.531", "Si 0.465 -0.045 -2.421", "Si -0.861 -1.952 -1.975", "Si -0.823 1.671 -3.391", "H 2.617 -0.805 0.072", "O 1.133 0.518 -1.032", "C -1.769 1.149 0.940", "N -1.205 0.537 2.187", "C -2.223 0.606 3.284", "C 0.027 1.286 2.598", "C -0.846 -0.895 1.923", "O 3.433 -1.919 -2.073", "O 1.058 3.159 -0.390", "O 1.952 -3.022 1.148", "H 2.335 -1.052 -3.153", "H -1.325 -2.590 -3.240", "H -0.109 -2.982 -1.203", "H -2.072 -1.597 -1.185", "H -1.870 2.125 -2.436", "H -1.509 1.192 -4.622", "H 0.015 2.846 -3.757", "H 1.849 -0.133 -0.475", "H -1.010 1.088 0.154", "H -2.665 0.588 0.651", "H -2.021 2.195 1.150", "H -3.115 0.052 2.965", "H -2.471 1.659 3.463", "H -1.795 0.154 4.186", "H 0.765 1.212 1.792", "H 0.418 0.834 3.517", "H -0.245 2.334 2.772", "H -1.750 -1.429 1.609", "H -0.444 -1.329 2.846", "H -0.090 -0.922 1.133", "H 3.217 -2.861 -1.995", "H 3.170 -1.527 -1.192", "H 1.117 2.198 -0.623", "H 1.617 3.603 -1.044", "H 2.191 -2.150 0.733", "H 1.204 -3.333 0.617"], "the products' complex": ["O -2.114 0.572 0.903", "Si -0.964 1.776 1.097", "Si -1.501 2.913 3.107", "Si -1.327 3.191 -0.765", "H 1.219 1.908 -3.675", "O 0.919 -0.691 2.885", "C -0.254 -2.367 -0.129", "N 0.535 -2.013 -1.354", "C 1.980 -1.854 -0.984", "C 0.024 -0.725 -1.923", "C 0.396 -3.103 -2.373", "O 0.544 1.235 1.168", "O -1.735 -1.330 2.871", "O 2.316 1.933 -0.650", "H -2.081 -0.135 1.593", "H -2.890 3.460 3.127", "H -1.382 2.005 4.287", "H -0.587 4.065 3.363", "H -2.728 3.698 -0.824", "H -0.437 4.386 -0.714", "H -1.057 2.499 -2.059", "H 0.822 0.081 2.233", "H -1.307 -2.474 -0.413", "H -0.137 -1.561 0.601", "H 0.133 -3.310 0.274", "H 2.061 -1.056 -0.238", "H 2.542 -1.590 -1.887", "H 2.340 -2.804 -0.572", "H 0.604 -0.487 -2.822", "H 0.152 0.058 -1.169", "H -1.037 -0.848 -2.170", "H -0.665 -3.203 -2.631", "H 0.774 -4.036 -1.939", "H 0.981 -2.828 -3.258", "H 1.235 -0.294 3.709", "H 1.948 1.845 -3.886", "H -2.140 -1.069 3.712", "H -0.766 -1.149 2.984", "H 1.627 1.651 0.026", "H 1.956 1.653 -1.504"], "saddle 3": ["O -2.015 1.233 0.271", "Si -0.783 1.400 1.430", "Si -0.885 -0.439 2.888", "Si -1.053 3.462 2.519", "H 0.833 1.620 3.069", "O 0.507 1.358 0.380", "C 0.650 -1.206 -2.530", "N 0.340 -2.212 -1.462", "C 1.284 -2.024 -0.312", "C -1.069 -2.021 -0.990", "C 0.497 -3.595 -2.017", "O 0.828 2.570 -2.038", "O 2.690 1.418 1.815", "O -1.835 1.749 -2.469", "H -2.926 1.251 0.603", "H -1.977 -1.403 2.543", "H -1.148 0.021 4.280", "H 0.379 -1.223 2.885", "H -1.252 3.267 3.981", "H 0.132 4.342 2.320", "H -2.237 4.236 2.028", "H 1.414 1.339 0.819", "H 1.681 -1.364 -2.867", "H -0.052 -1.352 -3.359", "H 0.535 -0.203 -2.106", "H 1.159 -1.007 0.074", "H 1.040 -2.761 0.462", "H 2.308 -2.174 -0.675", "H -1.745 -2.180 -1.838", "H -1.175 -1.000 -0.608", "H -1.272 -2.749 -0.196", "H 1.533 -3.720 -2.354", "H -0.196 -3.714 -2.858", "H 0.264 -4.316 -1.224", "H 0.729 2.182 -1.133", "H 0.926 3.523 -1.894", "H 3.037 0.532 2.002", "H 1.736 1.524 2.568", "H -1.966 1.545 -1.517", "H -0.916 2.092 -2.486"]}, "notes_on_the_results": {"doubts": ["The highest point of the climb is held point 1, and no saddle, so the barrier is only a rough one."]}, "run_times": ["search by a learned potential (OrbMol-v2) plus a model of solvation (40 atoms): 1,166 s on 32 vCPUs (AMD EPYC).", "convergence of saddles, with the descents to their ends, by B3LYP-D4 in C-PCM water, in PySCF, 4 runs (40 atoms): 1,333 to 1,905 s each on 16 vCPUs (AMD EPYC, Intel Xeon).", "relaxation of the lowest candidates by B3LYP-D4 in C-PCM water, in PySCF, 4 runs (40 atoms): 917 to 1,521 s each on 16 vCPUs (AMD EPYC, Intel Xeon).", "vibrations by B3LYP-D4 in C-PCM water, in PySCF, 8 runs (40 atoms): 1,382 to 1,832 s each on 32 vCPUs (AMD EPYC, Intel Xeon).", "def2-TZVPD single points in PySCF, in four functionals in SMD water, and in ωB97M-V also in C-PCM and a vacuum, 8 runs (40 atoms): 1,260 to 1,527 s each on 8 vCPUs (AMD EPYC, Intel Xeon).", "search by a learned potential (OrbMol-v2) plus a model of solvation, 5 runs (12 to 40 atoms): 17 to 2,044 s each on 16 vCPUs (AMD EPYC, Intel Xeon).", "relaxed scan of a bond by B3LYP-D4 in C-PCM water, in PySCF (40 atoms): 1,501 s on 16 vCPUs (Intel Xeon).", "relaxation of the lowest candidates by B3LYP-D4 in C-PCM water, in PySCF, 4 runs (2 to 13 atoms): 12 to 125 s each on 4 vCPUs (AMD EPYC).", "vibrations by B3LYP-D4 in C-PCM water, in PySCF, 4 runs (2 to 13 atoms): 4 to 368 s each on 4 vCPUs (AMD EPYC).", "relaxation of the lowest candidates by B3LYP-D4 in C-PCM water, in PySCF (28 atoms): 419 s on 8 vCPUs (AMD EPYC).", "vibrations by B3LYP-D4 in C-PCM water, in PySCF (28 atoms): 659 s on 16 vCPUs (AMD EPYC).", "search by a learned potential (OrbMol-v2) plus a model of solvation, 2 runs (2 to 3 atoms): 10 to 13 s each on 4 vCPUs (AMD EPYC).", "def2-TZVPD single points in PySCF, in four functionals in SMD water, and in ωB97M-V also in C-PCM and a vacuum, 5 runs (2 to 28 atoms): 5 to 758 s each on 4 vCPUs (AMD EPYC)."]}